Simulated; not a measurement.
{"formula": "Y2O3", "space_group": "C2/m", "property": "Seebeck coefficient against doping and temperature", "of": {"carriers": "electrons"}, "method": {"name": "Boltzmann equation at a constant relaxation time, on HSE06's bands with spin–orbit coupling, as our own script fitted them to its levels and r²SCAN's", "program": "The DFT code and BoltzTraP2 26.3.1", "known_error": "In our only tests with gaps over 1 eV in r²SCAN, on three oxides and TiCoSb, whose gaps reach 2.2 eV, it fell short of all 14 measured coefficients, typically by a third. Our checks add no k-points between the lines that a note describes, so a value can occasionally be off by several times what they show, above all where many bands cross near an edge, as in a supercell."}, "notes": ["Each mass is that of one parabolic band with as many electrons and the same conductivity or Seebeck coefficient.", "The values without an axis are for grains of all orientations side by side. In so low a symmetry the axes are the conductivity's principal ones, which are found anew at each doping and temperature.", "While one sign of carrier conducts, the coefficient depends on how the relaxation time changes with energy, and not on its length. The second set of values has scattering in proportion to the density of states, which in doped crystals missed measurements by more, nearly always falling short, and sometimes had the wrong sign.", "The highest power factor is sought among the dopings of 10¹⁷ to 10²¹ per cm³ that give the coefficient the carriers' own sign, and leave the Fermi level within 0.5 eV of the gap.", "Doping only moves the Fermi level in the static crystal's bands, which is crude at 10²¹ per cm³. Phonon drag and polarons are left out, and whether the crystal can be so doped or so heated isn't calculated.", "The remaining notes are on the crystal's structure and ground state.", "A real form can lie above another if it is made at high pressure or temperature. DFT can also misrank two forms, as r²SCAN puts rutile above anatase, and hcp Co above bcc.", "The gap in r²SCAN is typically 20 to 30% too narrow, by our tests."], "caution": "The crystal's structure or ground state is in some doubt; see the notes after the results.", "structure": {"cell": {"a": 13.947, "b": 3.489, "c": 8.613, "beta": 100.2}, "sites": [["Y", "4i", 0.1353, 0, 0.4875], ["Y", "4i", 0.1906, 0, 0.137], ["Y", "4i", 0.4671, 0, 0.1866], ["O", "2a", 0, 0, 0], ["O", "4i", 0.0291, 0, 0.6569], ["O", "4i", 0.2934, 0, 0.3767], ["O", "4i", 0.3254, 0, 0.0302], ["O", "4i", 0.3724, 0, 0.7177]], "relaxed_in": "r²SCAN", "starting_structure": "a calculated one from the Materials Project"}, "values": {"net_doping_per_cm3": [1e+18, 1e+19, 1e+20, 1e+21], "seebeck_coefficient_microvolt_per_K": {"300 K": [-507, -311, -135, -43], "600 K": [-606, -408, -220, -83], "900 K": [-668, -470, -277, -116]}, "seebeck_coefficient_with_scattering_by_density_of_states_microvolt_per_K": {"300 K": [-453, -258, -87, 2], "600 K": [-539, -342, -153, -26], "900 K": [-596, -398, -205, -58]}, "seebeck_coefficient_by_axis_microvolt_per_K": {"best conducting": {"300 K": [-508, -312, -137, -45], "600 K": [-607, -409, -221, -85], "900 K": [-668, -470, -277, -115]}, "second": {"300 K": [-499, -303, -126, -35], "600 K": [-596, -398, -227, -68], "900 K": [-668, -470, -275, -139]}, "third": {"300 K": [-513, -317, -142, -47], "600 K": [-614, -417, -210, -97], "900 K": [-669, -471, -280, -95]}}, "conductivity_over_relaxation_time_1e18_per_ohm_m_s": {"300 K": [0.024, 0.24, 2.3, 14], "600 K": [0.02, 0.2, 1.9, 14], "900 K": [0.017, 0.17, 1.6, 13]}, "conductivity_over_relaxation_time_by_axis_1e18_per_ohm_m_s": {"best conducting": {"300 K": [0.034, 0.34, 3.2, 22], "600 K": [0.029, 0.29, 2.7, 20], "900 K": [0.024, 0.24, 2.3, 18]}, "second": {"300 K": [0.021, 0.21, 1.9, 12], "600 K": [0.016, 0.16, 1.5, 11], "900 K": [0.014, 0.14, 1.3, 9.9]}, "third": {"300 K": [0.018, 0.18, 1.7, 9.6], "600 K": [0.016, 0.16, 1.5, 9.9], "900 K": [0.013, 0.13, 1.3, 9.6]}}, "fermi_level_above_the_conduction_band_bottom_eV": {"300 K": [-0.09, -0.03, 0.06, 0.24], "600 K": [-0.24, -0.12, 0.02, 0.22], "900 K": [-0.42, -0.24, -0.05, 0.2]}, "conductivity_mass_in_electron_masses": {"300 K": [1.2, 1.2, 1.2, 2.0], "600 K": [1.4, 1.4, 1.5, 2.1], "900 K": [1.7, 1.7, 1.7, 2.2]}, "seebeck_mass_in_electron_masses": {"300 K": [1.1, 1.1, 1.1, 1.4], "600 K": [1.2, 1.2, 1.2, 1.5], "900 K": [1.3, 1.3, 1.3, 1.4]}, "highest_power_factor_over_relaxation_time_1e10_W_per_m_K2_s": {"300 K": 4.1, "600 K": 11, "900 K": 18}, "doping_at_that_power_factor_per_cm3": {"300 K": 9e+19, "600 K": 3e+20, "900 K": 6e+20}, "seebeck_coefficient_at_that_power_factor_microvolt_per_K": {"300 K": -140, "600 K": -140, "900 K": -151}, "gap_of_these_bands_eV": 5.6}, "ground_state": {"method": "r²SCAN", "program": "dft", "energy_above_hull_meV_per_atom": 34, "magnetic_order": "none"}, "notes_on_the_results": {"notes": ["The bands are r²SCAN's, corrected by a fit to HSE06's own levels at 51 k-points. Near the edges the fit misses a point that is left out of it by about 8 meV, on average.", "The bands have a gap of 5.60 eV, against a gap of 4.58 eV in r²SCAN with spin–orbit coupling.", "Within 0.3 eV of their bottom, the conduction bands have minima at the zone-boundary point k = (1, 0, 0) (one valley). Here k is in the reciprocal axes of the conventional cell. Valleys with a barrier of under 15 meV between them count as one. Where two bands cross, the interpolation can make the crossing look like a valley.", "The sums count the calculated bands' states within 1.2 eV of the band edges, with BoltzTraP2's limit on the Fermi function's argument (fd._FD_XMAX) set to 60. For the second set, our script finds the mean squared velocity at each energy in bins of 0.005 meV, on up to eight randomly shifted k-meshes.", "BoltzTraP2 interpolated the bands from 643 k-points that symmetry leaves distinct, and misses further points near the edges by about 1 meV. The crystal's lattice planes lie up to 8.5 Å apart, so each k-point near a band edge was put on a line of 12 across the zone, at right angles to those planes. As a check, the sums were repeated with lines of half as many, and with a Fourier series that is smoother from one line to the next, each time with other random shifts. That changes the given tables of Seebeck coefficients and conductivities by 1% or less, with a coefficient's size taken as at least 86 μV/K and at most 500.", "The remaining notes are on the crystal's structure and ground state.", "The crystal lies 34 meV per atom above another structure of this formula, a measured one (COD 1513300) in space group Ia-3."]}, "run_times": {"this_property": ["r²SCAN+SOC single point with band energies, 9 runs (15 atoms, 60 k-points): from 7 s (bands at 9 k-points) to 61 s (bands at 110 k-points) on 16 vCPUs, summing to 4.3 min.", "Gaussian-process model of a hybrid's correction to the bands, 4 runs: 2 to 3 s each on 4 vCPUs (Intel Xeon), summing to 9 s.", "HSE06+SOC single point with band energies, 3 runs (15 atoms, 25 k-points, light settings): from 92 s to 2.9 min (both of those: bands at 12 k-points) on 16 vCPUs (AMD EPYC), summing to 6.2 min.", "BoltzTraP2, band interpolation and Boltzmann transport, 3 runs (15 atoms, 15 bands): from 29 s (328 irreducible k-points) to 36 s (643 irreducible k-points) on 4 vCPUs (AMD EPYC), summing to 97 s.", "BoltzTraP2, band interpolation and search for valleys (15 atoms, 15 bands, 209 irreducible k-points): 3 s on 4 vCPUs (AMD EPYC).", "Together these used 2.9 vCPU-hours."]}}